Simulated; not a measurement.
{"formula": "Sc2RhGa2", "space_group": "P4/mbm", "property": "optical response and colour of a metal", "method": {"name": "r²SCAN", "program": "dft", "known_error": "In our tests on 21 metals, its reflectance near 633 nm missed the measured one by 4 percentage points in the median, but by 19 to 28 in copper, TiN and AuAl₂, and in an earlier test by 38 in VN."}, "notes": ["The spectrum is that of independent particles, without local fields or spin–orbit coupling. The free electrons' damping isn't calculated, but taken as 0.1 eV. The transitions between bands are smeared by 0.1 eV, and their lifetimes, which would smooth peaks and dips, are left out.", "A reflectance is a flat surface's at normal incidence, and the colour is that of its mirror reflection in daylight. They and ε are means over polarisations. The film is free-standing and has that mean ε, and the sunlight is AM1.5G. The sphere is far smaller than the wavelength, and a value for a range is a mean over photon energy.", "The lowest plasmon is taken as the first energy at which ε₁ rises through zero with an ε₂ under 2, or under 5 if that zero is sharp. The strongest peak of energy loss can lie far higher. Over 8 eV ε₁ often grazes zero, so the plasmon can be many eV wide, and another zero could have counted. Its energy hasn't been tested against measurement."], "structure": {"cell": {"a": 6.71, "c": 3.9}, "sites": [["Sc", "4g", 0.1728, 0.6728, 0], ["Rh", "2b", 0, 0, 0.5], ["Ga", "4h", 0.3675, 0.8675, 0.5]], "relaxed_in": "r²SCAN", "starting_structure": "a calculated one from the Alexandria database"}, "values": {"unscreened_plasma_energy_of_free_electrons_eV": 3.37, "least_unscreened_plasma_energy_over_polarisations_eV": 2.13, "polarisation_of_plasmon_and_onset": "along c", "lowest_plasmon_eV": 15.29, "interband_onset_eV": null, "reflectance_percent": {"450 nm": 47, "550 nm": 50, "633 nm": 51, "650 nm": 52}, "permittivity_at_633_nm": {"ε1": 7.7, "ε2": 21}, "interband_ε2": {"0.5 eV": 41, "0.75 eV": 46, "1 eV": 30, "1.25 eV": 27, "1.5 eV": 17, "2 eV": 22, "3 eV": 14, "5 eV": 5.7}, "colour_CIELAB": {"L*": 76, "a*": 0, "b*": 2, "C*": 2}, "sunlight_absorbed_by_an_opaque_piece_percent": 44, "daylight_through_a_10_nm_film_percent": 22, "width_of_hyperbolic_range_eV": 0.0, "absorption_of_a_small_sphere_in_water_um2_per_um3": {"400 to 700 nm": 16, "700 to 1350 nm": 5.5}, "mean_interband_ε2_from_800_to_2500_nm": 32}, "ground_state": {"method": "r²SCAN", "program": "dft", "energy_above_hull_meV_per_atom": 82, "magnetic_order": "none"}, "notes_on_the_results": {"notes": ["The free electrons' plasma energy is 3.37 eV (2.1 across c and 5.0 along c). The plasmon is given for light polarised along c, where the crystal conducts best. That polarisation's ε₁ first rises through zero at 2.10 eV, but with an ε₂ of 5.5 that is too damped to count as a plasmon. The lowest zero that is sharp, or has little loss, is the plasmon at 15.29 eV.", "Up to 8 eV, the mean ε₂ of the transitions between bands has local peaks of 25 at 2.1 eV and 9.0 at 6.0 eV. For light polarised along c, the ε₂ of the transitions between bands is already over 1 at 0.3 eV, the lowest energy that is looked at, so no onset is given. A clear window, in which it stays under 1 just above the plasmon, is looked for only where the plasmon lies under 5 eV.", "At 633 nm, by axis, ε is 13 + 28i across c and −2.4 + 5.9i along c. Depending on the polarisation, it reflects 55% across c and 45% along c, a contrast of 10 points.", "Between 0.5 and 5 eV, a small sphere of it in water absorbs with its most prominent peak at 4.64 eV, where its cross-section for each volume is 67 μm² per μm³ and ε is −0.16 + 5.1i for the polarisation that absorbs most. The sphere's plasmon needs ε₁ near −3.5 and a small ε₂.", "From 0.3 eV, the lowest energy that is looked at, to 2.10 eV, ε₁ is negative for one polarisation and positive for another, and that is the widest of several such stretches. But to count as hyperbolic it has to be larger in size than ε₂ in both, and no such range is 0.05 eV wide. Within that stretch it comes nearest at 1.76 eV, where ε is 13 + 19i across c and −6.5 + 7.2i along c."]}, "run_times": {"this_property": ["r²SCAN single point with independent-particle optics (10 atoms, 350 k-points, 175-point k-mesh for the optics, 150 bands, k·p interpolation between the k-points): 1.7 min on 4 vCPUs (Intel Xeon)."]}}